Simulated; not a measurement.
{"formula": "PrNi2B2C", "space_group": "I4/mmm", "property": "phonon-limited electrical resistivity", "method": {"name": "Harmonic phonons and their coupling to the electrons by linear response in r²SCAN, without spin–orbit coupling, and then the Boltzmann equation, whose result our own script scales to the converged plasma energy", "program": "our DFT code", "known_error": "In our tests it gave 0.35 to 1.6 times the measured resistivities of 37 compounds, and typically 0.85 times, but no crystal in those tests has 4f moments."}, "notes": ["The mesh of phonons stands for a supercell 11 Å wide. The electrons' smearing of 0.4 eV, with which the phonons were calculated, can hide a weak charge-density wave. For the sums over the Fermi surface, the phonons and their coupling were interpolated onto a much denser mesh.", "The resistivity that is given without an axis is the inverse of the conductivity's mean over directions, the mean free path is a mean too, and the plasma energy a root mean square.", "The 4f moments of Pr, which would scatter the carriers too, are left out.", "In our tests on 20 superconductors, λ in r²SCAN was typically 1.5 times the value inferred from experiment.", "The remaining notes are on the crystal's structure and ground state.", "Pr is calculated as trivalent, with its 4f electrons held in the core, so their moment and levels are left out. Its PAW file is pslibrary's, regenerated with an added f projector that was set by agreement with VASP."], "caution": "Some of these results are doubtful; see the notes after them.", "values": {"resistivity_300K_microohm_cm": 16, "resistivity_by_axis_300K_microohm_cm": {"a": 14, "c": 24}, "resistivity_rise_300K_percent_per_K": 0.42, "resistivity_77K_microohm_cm": 1.9, "resistivity_of_8nm_wire_along_best_of_three_axes_300K_microohm_cm": 25, "current_weighted_mean_free_path_300K_nm": 7.9, "drude_lifetime_300K_fs": 13, "electronic_thermal_conductivity_by_wiedemann_franz_300K_W_per_m_K": 45, "plasma_energy_eV": 4.7, "plasma_energy_by_axis_eV": {"a": 5.0, "c": 4.1}, "root_mean_square_fermi_speed_1e6_m_per_s": 0.52, "states_of_both_spins_at_fermi_level_per_eV_per_atom": 0.36, "electron_phonon_coupling_lambda": 0.35, "transport_electron_phonon_coupling": 0.38, "phonon_energy_below_which_half_of_the_transport_coupling_lies_meV": 21, "phonon_energy_below_which_half_of_the_resistivity_at_77K_lies_meV": 16}, "measured": ["Measured: resistivity 33 μΩ cm (single crystal, in the basal plane, 295 K, dc four-probe)."], "structure": {"cell": {"a": 3.717, "c": 9.913}, "sites": [["Pr", "2a", 0, 0, 0], ["Ni", "4d", 0, 0.5, 0.25], ["B", "4e", 0, 0, 0.3491], ["C", "2b", 0, 0, 0.5]], "relaxed_in": "r²SCAN", "starting_structure": "a calculated one from the Materials Project"}, "ground_state": {"method": "r²SCAN", "program": "our DFT code", "energy_above_hull_meV_per_atom": 0, "magnetic_order_without_4f_moments": "none"}, "notes_on_the_results": {"notes": ["In μΩ cm, the resistivity is 1207 times the transport coupling, λ_tr, over the square of the plasma energy in eV, times 0.85 for how fully 300 K excites the phonons, and times 0.93 for the rest: the current favours the states that scatter least, and the bands change within kT of the Fermi level. The rise with temperature and the value at 77 K are by Ziman's formula, which at 77 K lay 10 to 80% above the full Boltzmann equation in our tests.", "The wire is a square one along a, the best of three directions at right angles, whose walls scatter every electron diffusely. Wires in other directions may differ: in our two tests on cubic metals, they gave up to 7% more in NiAl, and about twice as much in ReO₃.", "The mean free path isn't scaled to the converged plasma energy, and its convergence with the mesh for the Fermi surface wasn't checked. With an eighth of the points on the mesh for the Fermi surface, the resistivity comes out within 1%, and the wire's differs by under 1%. The full mesh's density of states is within 3% of the converged one. The phonons' own mesh wasn't refined. The phonons were calculated directly at none of the wavevectors that would double the primitive cell, so an instability there could be missed."]}, "run_times": {"this_property": ["Our DFT code, r²SCAN single point, 2 runs (6 atoms): 3 s (147 k-points) and 14 s (1,600 k-points) on 4 vCPUs (Intel Xeon 6975P-C).", "Our DFT code, r²SCAN relaxation (6 atoms, 576 k-points, 4 steps): 9 s on 4 vCPUs (Intel Xeon 6975P-C).", "Our DFT code, r²SCAN DFPT electron–phonon coupling with its ground state, Boltzmann resistivity and Eliashberg equations (6 atoms, 9×9×9 k-mesh, 3×3×3 q-mesh, 22×22×22 fine k- and q-mesh): 18 min on 60 vCPUs (Intel Xeon).", "Together these used 18 vCPU-hours."]}}